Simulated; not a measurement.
{"formula": "K3MoCl6", "space_group": "P2_1/c", "property": "orbital make-up of the electronic states", "method": {"name": "r²SCAN+U+rVV10 (U = 2.7 eV on Mo), with Löwdin's projections of the states", "program": "our DFT code", "known_error": "In our tests on eleven compounds of Cr to Ni, VASP's U, which acts on other orbitals than our DFT code's, gave the d states 1 to 9 points more of the valence edge, in one made the lowest empty state another band's, and moved the d states' centre up by up to 0.4 eV and the anion's p down by up to 0.6 in the five where those were compared, while another choice of orbitals often changes a share by 10 to 60% of itself."}, "notes": ["Our DFT code projects the states on free atoms' orbitals, made orthogonal by Löwdin's method, and our own script averages over energy, so counts and shares are approximate.", "A shell's centre is the mean energy of the middle 80% of its filled states, over all its element's atoms, and its marks are the means around their 10% and 90% points. Its count includes its share of the bonds, so a formally empty shell has one too.", "Energies are from the valence-band top, and states are counted down to −17 eV. A shell may have gaps between its marks, so its centre is a mean and needn't be a level. Weight in a distant band can pull a mark far out, and the centre too.", "The U lowers the filled states of the shell that it acts on and raises the empty ones, so these figures depend on its size.", "The shares of the highest filled and the lowest empty state are means over any states that are degenerate with them. Those within 0.3 eV can differ, since a flatter band nearby can outweigh that state.", "The rest of the states lies in shells that aren't named, such as most elements' outer s, or in no orbital, as between the atoms. Most metals' empty p shells aren't projected on, so their neighbours' counts and shares take in part of that weight.", "The remaining notes are on the crystal's structure and ground state.", "r²SCAN+U+rVV10 can choose the wrong magnetic order, or give one to a crystal that really has none."], "caution": "The crystal's structure or ground state is in some doubt; see the notes after the results.", "structure": {"cell": {"a": 12.629, "b": 7.528, "c": 11.953, "beta": 108.36}, "sites": [["K", "4e", 0.0947, 0.0549, 0.355], ["K", "4e", 0.317, 0.5681, 0.2644], ["K", "4e", 0.3181, 0.0706, 0.1143], ["Mo", "2a", 0, 0, 0], ["Mo", "2d", 0.5, 0, 0.5], ["Cl", "4e", 0.0947, 0.2244, 0.5999], ["Cl", "4e", 0.1215, 0.0022, 0.8752], ["Cl", "4e", 0.1317, 0.6818, 0.6524], ["Cl", "4e", 0.3473, 0.7021, 0.0057], ["Cl", "4e", 0.3507, 0.2094, 0.3931], ["Cl", "4e", 0.5004, 0.1357, 0.6895]], "relaxed_in": "r²SCAN+U+rVV10 (U = 2.7 eV on Mo)", "starting_structure": "a calculated one from the Materials Project"}, "values": {"filled_shells": {"K 3p": {"electrons_per_atom": 6.0, "centre_eV": -12.04, "lower_mark_eV": -12.1, "upper_mark_eV": -11.9}, "Mo 4d": {"electrons_per_atom": 4.5, "centre_eV": -2.41, "lower_mark_eV": null, "upper_mark_eV": -0.1}, "Cl 3p": {"electrons_per_atom": 5.6, "centre_eV": -2.04, "lower_mark_eV": -3.5, "upper_mark_eV": -0.9}}, "shares_within_0.3_eV_of_the_valence_band_top_percent": {"Cl 3p": 50, "Mo 4d": 47, "the rest": 3}, "shares_within_0.3_eV_of_the_conduction_band_bottom_percent": {"Mo 4d": 61, "Cl 3p": 27, "the rest": 11}, "shares_of_the_highest_filled_state_percent": {"Cl 3p": 53, "Mo 4d": 45, "the rest": 2}, "shares_of_the_lowest_empty_state_percent": {"Mo 4d": 62, "Cl 3p": 24, "the rest": 13}}, "ground_state": {"method": "r²SCAN+U+rVV10", "program": "our DFT code", "energy_above_hull_meV_per_atom": 0, "magnetic_order": "antiferromagnetic"}, "notes_on_the_results": {"notes": ["Part of Mo 4d lies far down, among the s bands, which pull its lower mark down to −5.9 eV, so that isn't given as a value.", "The highest energy at which K 3p holds most of the states is −11.90 eV, and the next band begins 7.80 eV above that.", "The remaining notes are on the crystal's structure and ground state.", "Only estimates put some other structures of this formula higher, so one may still be lower. They rest partly on a stored DFT result in our DFT code's r²SCAN+U, shifted by a fit to the scale of our DFT code's r²SCAN+U+rVV10, and partly on a structure that a learned potential relaxed, and DFT didn't.", "The spins lie 7.1 Å or more apart and hardly couple, so they would be paramagnetic at all but the lowest temperatures.", "The gap in r²SCAN+U+rVV10 may be too narrow, but a U on Mo or W can also open a gap in a crystal that is really a metal."]}, "run_times": {"this_property": ["Our DFT code, r²SCAN+U+rVV10 single point with density of states (40 atoms, 36 k-points, 200-point k-mesh for the density of states, spin-polarised): 8.8 min on 16 vCPUs (AMD EPYC)."]}}